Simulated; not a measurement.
{"formula": "Pt2AgZn3", "space_group": "P4/mmm", "property": "plasma frequency and Fermi velocity", "method": {"name": "r²SCAN", "program": "The DFT code and BoltzTraP2 26.3.1", "known_error": "In our tests on 28 metals, its plasma frequencies missed the measured ones by 13% in the median and were mostly too high, most of all in the magnets Fe and FeSn, at 1.7 and 2.6 times the measured."}, "notes": ["BoltzTraP2 interpolated the bands from 225 irreducible k-points. The sums over the Fermi surface are at 300 K, without spin–orbit coupling. The plasma frequency is Drude's, unscreened. All electrons are taken to have one mean free path λ, which isn't calculated. Correlations that make electrons heavier are left out."], "structure": {"cell": {"a": 2.857, "c": 10.779}, "sites": [["Pt", "2g", 0, 0, 0.338], ["Ag", "1a", 0, 0, 0], ["Zn", "1d", 0.5, 0.5, 0.5], ["Zn", "2h", 0.5, 0.5, 0.1807]], "relaxed_in": "r²SCAN", "starting_structure": "a calculated one from the Alexandria database"}, "values": {"plasma_frequency_eV": 6.92, "rms_fermi_velocity_1e5_m_per_s": 10.7, "resistivity_times_mean_free_path_1e-16_ohm_m2": 12.1, "lowest_plasma_frequency_eV": 6.28, "highest_plasma_frequency_eV": 8.06, "resistivity_times_mean_free_path_along_best_axis_1e-16_ohm_m2": 9.73, "resistivity_times_mean_free_path_along_worst_axis_1e-16_ohm_m2": 13.7}, "ground_state": {"method": "r²SCAN", "program": "dft", "energy_above_hull_meV_per_atom": 36, "magnetic_order": "none"}, "notes_on_the_results": {"notes": ["The plasma frequency is 6.28 eV in the ab plane and 8.06 along c, with a root mean square of 6.92. On their own k-mesh, these sums have 0.24 states per eV and atom at the Fermi level.", "The resistivity times λ is 13.7 × 10⁻¹⁶ Ω m² in the ab plane and 9.73 along c, with a harmonic mean of 12.1."]}, "run_times": {"this_property": ["r²SCAN single point with band energies, 3 runs (6 atoms, 484 k-points): from 14 s (bands at 90 k-points) to 23 s (bands at 320 k-points) on 4 vCPUs (AMD EPYC), summing to 54 s.", "BoltzTraP2, band interpolation and Boltzmann transport, 2 runs (6 atoms): 11 s (7 bands, 90 irreducible k-points) and 12 s (8 bands, 225 irreducible k-points) on 4 vCPUs (AMD EPYC).", "Together these used 5.1 vCPU-minutes."]}}